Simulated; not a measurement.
{"formula": "Y6ScSe8", "space_group": "Fm-3m", "property": "plasma frequency and Fermi velocity", "method": {"name": "r²SCAN+rVV10", "program": "The DFT code and BoltzTraP2 26.3.1", "known_error": "In our tests on 28 metals, its plasma frequencies missed the measured ones by 13% in the median and were mostly too high, most of all in the magnets Fe and FeSn, at 1.7 and 2.6 times the measured."}, "notes": ["BoltzTraP2 interpolated the bands from 7140 irreducible k-points. The sums over the Fermi surface are at 300 K, without spin–orbit coupling. The plasma frequency is Drude's, unscreened. All electrons are taken to have one mean free path λ, which isn't calculated. Correlations that make electrons heavier are left out."], "values": {"plasma_frequency_eV": 4.1, "rms_fermi_velocity_1e5_m_per_s": 6.29, "resistivity_times_mean_free_path_1e-16_ohm_m2": 19.8}, "structure": {"cell": {"a": 11.394}, "sites": [["Y", "24d", 0, 0.25, 0.25], ["Sc", "4a", 0, 0, 0], ["Se", "8c", 0.25, 0.25, 0.25], ["Se", "24e", 0.2451, 0, 0]], "relaxed_in": "r²SCAN+rVV10", "starting_structure": "a calculated one from the Alexandria database"}, "ground_state": {"method": "r²SCAN+rVV10", "program": "dft", "energy_above_hull_meV_per_atom": 7, "magnetic_order": "none"}, "notes_on_the_results": {"notes": ["On their own k-mesh, these sums have 0.40 states per eV and atom at the Fermi level."]}, "run_times": {"this_property": ["r²SCAN+rVV10 single point with band energies, 20 runs (15 atoms, 5×5×5 k-mesh): from 8 s (bands at 16 k-points) to 1.7 min (bands at 1,428 k-points) on 16 vCPUs (AMD EPYC), summing to 15 min.", "BoltzTraP2, band interpolation and Boltzmann transport, 7 runs (15 atoms, 6 bands): from 4 s (72 irreducible k-points) to 84 s (2,600 irreducible k-points) on 4 vCPUs (AMD EPYC), summing to 2.1 min.", "BoltzTraP2, band interpolation and Boltzmann transport (15 atoms, 6 bands, 7,140 irreducible k-points): 16 min on 32 vCPUs (AMD EPYC).", "Together these used 13 vCPU-hours."]}}